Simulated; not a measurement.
{"formula": "SrGa2Al2", "space_group": "I4/mmm", "property": "Bader charges", "method": {"name": "r²SCAN, with Bader's analysis of the density", "program": "our DFT code", "known_error": "In our tests on over 100 crystals, our DFT code's and VASP's mean charges of an element differed by 0.01 e in the median, and by about 0.3 e at most, in perchlorates, where our DFT code's match a calculation with all the electrons."}, "notes": ["A Bader charge is not an oxidation state: in a salt it's usually smaller, and in an alloy it also counts how the atoms share the space.", "Our own script averages the atoms' charges, and gives any maximum of the density on a bond between two like atoms of a non-metal or metalloid to those atoms.", "Electrons between the atoms, as in an electride, count as an atom's unless the density has a maximum there."], "values": {"mean_charges_e": {"Sr": 1.35, "Ga": -1.64, "Al": 0.97}, "mean_basin_volumes_Å3": {"Sr": 19.1, "Ga": 28.6, "Al": 14.1}}, "structure": {"cell": {"a": 4.364, "c": 11.001}, "sites": [["Sr", "2a", 0, 0, 0], ["Ga", "4e", 0, 0, 0.3841], ["Al", "4d", 0, 0.5, 0.25]], "relaxed_in": "r²SCAN", "starting_structure": "a calculated one from the Materials Project"}, "ground_state": {"method": "r²SCAN", "program": "our DFT code", "energy_above_hull_meV_per_atom": 0, "magnetic_order": "none"}, "run_times": {"this_property": ["Our DFT code, r²SCAN single point with Bader charges (5 atoms, 864 k-points): 10 s on 4 vCPUs (AMD EPYC)."]}}